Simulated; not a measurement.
{"formula": "La4TiN5", "space_group": "I4", "property": "orbital make-up of the electronic states", "method": {"name": "r²SCAN, with Löwdin's projections of the states", "program": "our DFT code", "known_error": "In our tests on 61 crystals, our DFT code and VASP agreed within 0.05 eV on a centre and 1 point on a share nine times in ten, but another choice of orbitals often changes a share by 10 to 60% of itself, and typically moves a centre by 0.1 eV, or by 0.3 for an early metal's d and 0.7 for a metal's p."}, "notes": ["Our DFT code projects the states on free atoms' orbitals, made orthogonal by Löwdin's method, and our own script averages over energy, so counts and shares are approximate.", "A shell's centre is the mean energy of the middle 80% of its filled states, over all its element's atoms, and its marks are the means around their 10% and 90% points. Its count includes its share of the bonds, so a formally empty shell has one too.", "What a shell has below the lowest energy that is counted, as in the 2s bands of N, O and F, is left out, so its count can be short.", "Energies are from the Fermi level, and states are counted down to −12 eV. A shell may have gaps between its marks, so its centre is a mean and needn't be a level. Weight in a distant band can pull a mark far out, and the centre too.", "Densities of states are of both spins, and are converged to about 5%, except beside narrow peaks and in dips. Those at the Fermi level are averaged over about 0.1 eV, so beside a steep edge they take in its tail.", "The rest of the states lies in shells that aren't named, such as most elements' outer s, or in no orbital, as between the atoms. Most metals' empty p shells aren't projected on, so their neighbours' counts and shares take in part of that weight.", "The d shell of La is wide enough to take in part of the neighbours' states, so its weight in the filled states and at the Fermi level can be too high.", "The f shell of La is empty in the free atom, so its count is mixed in from other states, and its weight in the filled states and at the Fermi level depends much on the projection."], "structure": {"cell": {"a": 7.928, "c": 5.337}, "sites": [["La", "8c", 0.1098, 0.3004, 0], ["Ti", "2a", 0, 0, 0.4432], ["N", "2a", 0, 0, 0.098], ["N", "8c", 0.0879, 0.2634, 0.4995]], "relaxed_in": "r²SCAN", "starting_structure": "a calculated one from the Alexandria database"}, "values": {"filled_shells": {"La 5d": {"electrons_per_atom": 1.5, "centre_eV": -2.98, "lower_mark_eV": -4.3, "upper_mark_eV": -0.8}, "La 4f": {"electrons_per_atom": 0.2, "centre_eV": -2.52, "lower_mark_eV": -3.9, "upper_mark_eV": -1.3}, "Ti 3d": {"electrons_per_atom": 2.2, "centre_eV": -3.27, "lower_mark_eV": -4.1, "upper_mark_eV": -2.1}, "N 2p": {"electrons_per_atom": 4.0, "centre_eV": -2.98, "lower_mark_eV": -4.2, "upper_mark_eV": -1.8}}, "states_at_the_fermi_level_per_eV_per_atom": 0.22, "mean_states_per_eV_per_atom_in_ranges_from_the_fermi_level": {"−1.5 to 0 eV": 0.072, "−0.3 to 0 eV": 0.21, "0 to 0.3 eV": 0.27, "0 to 1.5 eV": 0.4}, "shares_at_the_fermi_level_percent": {"La 5d": 73, "N 2p": 10, "La 4f": 8, "Ti 3d": 7, "the rest": 3}, "states_at_the_fermi_level_per_eV_per_atom_of_its_element": {"La 5d": 0.41, "La 4f": 0.042, "Ti 3d": 0.15, "N 2p": 0.046}}, "ground_state": {"method": "r²SCAN", "program": "our DFT code", "energy_above_hull_meV_per_atom": 102, "magnetic_order": "none"}, "notes_on_the_results": {"notes": ["Within 1.5 eV of the Fermi level the density of states, per eV and atom and averaged over about 0.1 eV, is highest (0.67) at the upper end of that range. Unaveraged, it is under 0.002, as in a gap or a very light band, from about −1.39 to −0.79 eV."]}, "run_times": {"this_property": ["Our DFT code, r²SCAN single point with density of states (10 atoms, 8×8×8 k-mesh, 15×15×15 k-mesh for the density of states): 90 s on 16 vCPUs (Intel Xeon)."]}}